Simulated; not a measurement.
{"formula": "FrVN2", "space_group": "Fd-3m", "property": "electric field gradients and quadrupole couplings", "method": {"name": "r²SCAN", "program": "dft", "known_error": "In our tests on 74 crystals, 83 quadrupole couplings of various elements lay typically 10% from the measured ones, and within 25% four times in five, though small ones can be far off."}, "notes": ["The gradients are for atoms at rest. Vzz is the tensor's principal value of largest size. A coupling is the size of eQVzz/h, for the isotope's tabulated quadrupole moment Q (Stone, IAEA, INDC(NDS)-0833, 2021).", "The values leave out spin–orbit coupling.", "The remaining notes are on the crystal's structure and ground state.", "Nearly all the compounds of Fr from which the hull is built are copies of like elements' compounds, so a missing competing phase is likelier than usual."], "values": {"sites": {"Fr": {"Vzz_1e21_V_per_m2": 0.0}, "V": {"Vzz_1e21_V_per_m2": 0.0}, "N": {"Vzz_1e21_V_per_m2": -1.69, "asymmetry": 0.0, "Vzz_axis": "along ⟨111⟩ (towards a neighbouring V)", "isotope": "14N", "quadrupole_coupling_size_MHz": 0.837, "highest_NQR_line_MHz": 0.628}}}, "structure": {"origin_choice": 2, "cell": {"a": 8.374}, "sites": [["Fr", "8a", 0.125, 0.125, 0.125], ["V", "8b", 0.375, 0.375, 0.375], ["N", "16d", 0.5, 0.5, 0.5]], "relaxed_in": "r²SCAN", "starting_structure": "a guess, made by putting other elements into another crystal's structure, with its cell estimated from like compounds, by learned potentials and a fit to DFT's volumes"}, "ground_state": {"method": "r²SCAN", "program": "dft", "energy_above_hull_meV_per_atom": 0, "magnetic_order": "none"}, "notes_on_the_results": {"notes": ["Among the atoms of N, Vzz lies along 4 different directions.", "By Löwdin's projections, N's p orbital along the axis of Vzz holds 1.35 electrons, and the two across it 1.44 each on average. These counts move charge from anions to cations, so they compare only between sites with like neighbours, and to about 0.03 electron. In our tests an imbalance of under 0.2 electron followed the gradient poorly.", "The remaining notes are on the crystal's structure and ground state.", "At its size, the gap in r²SCAN is typically 20 to 40% too narrow, by our tests, and can be under half the real one."]}, "run_times": {"this_property": ["r²SCAN single point with electric field gradients (8 atoms, 7×7×7 k-mesh): 5 s on 4 vCPUs (AMD EPYC).", "r²SCAN single point (8 atoms, 7×7×7 k-mesh): 6 s on 4 vCPUs (AMD EPYC).", "Together these used 44 vCPU-seconds."]}}